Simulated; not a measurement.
{"series": "A film of polar (Pca2₁) HfO₂ (001), 4 cation planes thick, at the polar bulk's lattice, between two like electrodes", "what_changes": "both electrodes", "about": "These values are gathered from the members' own records, and the series may have further members that aren't given here. A pair of members is compared in the methods that have both. The methods disagree on it if two put it in opposite orders, each by more than any stated margin, and it's otherwise too close to tell if one is within that margin. Signs are counted likewise. A percentage is null where the mean size is within the margin. Agreement between methods doesn't show that they're right.", "quantities": [{"quantity": "the upward polarisation in the film's middle, as a share of the bulk's at the same strain, after relaxing from the upward state", "methods_and_checks": ["Each is a shorted, periodic stack at 0 K, relaxed in r²SCAN+rVV10 in VASP from one domain, with interfaces that the learned potential PET-MAD proposed. The other methods are single points on that structure. The electrodes are strained onto the film, by amounts and in cells that can differ between members. An alloy is one ordered arrangement. A stack with an electrode of pure Fe, Co or Ni has collinear spin, and any other has no spin, even if it's magnetic. The barriers' changes on switching also miss our mark. Eight are a mean of 0.7 eV (130%) from measured ones, which is worse than guessing no change. SrRuO₃'s screening length on BaTiO₃ is 2.1 and 3.4 times two measured ones. An electrode twice as thick moved two stacks' changes by 0.05 eV (14 and 10%). Faces of nearly the same energy can have very different barriers, and the search can miss a lower one. Between HfO₂, Hf₀.₅Zr₀.₅O₂ and ZrO₂ on one electrode, beyond the usual shift between those films, 30% of the barriers differed by over 0.25 eV (14% of their mean), and the worst by 2.5 eV, which can reverse the change on switching. So such a difference may come from the face that was found, and not from the film or electrode."], "members": [{"member": "Mo(110)", "note": "Its cell has 79 Å², with an electrode strained by up to 2%. It has doubts on its thinness.", "r²SCAN+rVV10": 1.1}, {"member": "Ti-ended TiN(111)", "note": "Its cell has 79 Å², with an electrode strained by up to 1%. It has doubts on its thinness.", "r²SCAN+rVV10": 1.02}, {"member": "W(110)", "note": "Its cell has 79 Å², with an electrode strained by up to 2%. It has doubts on its thinness.", "r²SCAN+rVV10": 1.12}]}]}